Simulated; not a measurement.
{"formula": "SiC", "space_group": "P6_3mc", "property": "point defect", "of": {"defect": "Co on Si's site", "site_is_one_of": [["Si", "2a", 0, 0, 0], ["Si", "2a", 0, 0, 0.125], ["Si", "2a", 0, 0, 0.2501], ["Si", "2b", "1/3", "2/3", 0.0625], ["Si", "2b", "1/3", "2/3", 0.3125], ["Si", "2b", "1/3", "2/3", 0.4376], ["Si", "2b", "1/3", "2/3", 0.6876], ["Si", "2b", "1/3", "2/3", 0.8751]]}, "method": {"name": "r²SCAN supercell at one k-point, searched from several starting structures in PBEsol, corrected for its size, and set against HSE06's band edges", "program": "VASP 6.6.1, with our DFT code for the band edges and the permittivity, and pydefect 0.10.1 for the correction", "known_error": "Twenty-nine levels of Ti to Cu, nearly all in tetrahedral semiconductors, were 0.2 eV from measured ones on average, but both in gaps of over 3.5 eV were 0.8 too high; formation energies were 0.5 eV off for Schottky and Frenkel pairs, nearly all in halides, and a like calculation of neutral oxygen vacancies was 0.8 eV off."}, "notes": ["Only the nearest neighbours are listed, so longer bonds may be left out.", "The remaining notes are on the crystal's structure and ground state.", "The gap in r²SCAN is typically 20 to 30% too narrow, by our tests."], "caution": "Some of these results are doubtful; see the notes after them.", "values": {"stable_charges": null, "transition_levels": null, "formation_energy_with_fermi_level_at_valence_band_top_eV": null, "formation_energy_with_fermi_level_in_mid_gap_eV": null}, "structure": {"cell": {"a": 3.078, "c": 40.289}, "sites": [["Si", "2a", 0, 0, 0], ["Si", "2a", 0, 0, 0.125], ["Si", "2a", 0, 0, 0.2501], ["Si", "2b", "1/3", "2/3", 0.0625], ["Si", "2b", "1/3", "2/3", 0.3125], ["Si", "2b", "1/3", "2/3", 0.4376], ["Si", "2b", "1/3", "2/3", 0.6876], ["Si", "2b", "1/3", "2/3", 0.8751], ["C", "2a", 0, 0, 0.0469], ["C", "2a", 0, 0, 0.1719], ["C", "2a", 0, 0, 0.297], ["C", "2b", "1/3", "2/3", 0.1095], ["C", "2b", "1/3", "2/3", 0.3594], ["C", "2b", "1/3", "2/3", 0.4844], ["C", "2b", "1/3", "2/3", 0.7346], ["C", "2b", "1/3", "2/3", 0.9221]], "relaxed_in": "r²SCAN", "starting_structure": "a calculated one from the Materials Project"}, "ground_state": {"method": "r²SCAN", "program": "our DFT code", "energy_above_hull_meV_per_atom": 0, "magnetic_order": "none"}, "notes_on_the_results": {"notes": ["Charges from +1 to −3 were calculated, in a supercell of 288 atoms whose images lie 9.2 Å apart. There, at one mean-value k-point, away from Γ, VASP relaxed 26 defect structures with PBEsol, and then, with r²SCAN, the best at each charge that the defect held. A relaxation stops, often at its first step in the second functional, once it is predicted to gain under 4 meV more in the first or 8 meV in the second, and that gain is counted. One that runs out of steps may have up to 50 meV left. The size correction (after Kumagai and Oba) uses a static permittivity of 9.8 to 10.3 by axis. Of the eight sites that Si has, only three were calculated.", "The band edges are HSE06's, by our DFT code, 2.9 eV apart. Aligned by the mean electrostatic potential, HSE06's valence-band top lies 0.49 eV below r²SCAN's, and its conduction-band bottom 0.03 eV above r²SCAN's, whose gap is 2.35 eV with the supercell's settings. Unless it is said below, a deep level stays put while those edges move, so its depth changes by that edge's shift.", "The defect's levels aren't settled, since at a charge of +1 and −3 a run didn't finish or didn't settle.", "The study goes on without counting those runs of the defect, so none of the numbers below is settled. That leaves no calculated state at a charge of +1, though one there may be stable. It may lie far lower, so any formation energy below may be far too high, and any charge beyond those that were calculated is a guess. As the Fermi level rises through the gap, the defect's charge goes from 0 to −1, then −3. (0/−1) lies 1.77 eV above the valence-band top and 1.10 eV below the conduction-band bottom. (−1/−3) isn't settled: at a charge of −2, not every starting structure settled in the search for a distortion that traps its hole. Whatever that state's energy, the charges −1 and −3 cross 2.70 eV above the valence-band top and 0.17 eV below the conduction-band bottom. The charge of −1 may not be stable at all, since the state at a charge of −2 may lie lower. At a charge of −3 the electron has a wide orbital made of the band's own states, so that electron's energy is counted from the conduction-band bottom, and moves with it from r²SCAN to HSE06.", "At a charge of −1, with two unpaired electrons and 86% of the atoms' spin on one Co, it has 4 C at 1.94 to 1.97 Å, where Si had 4 C at 1.89 Å. At a charge of 0, with one unpaired electron and 82% of the atoms' spin on one Co, it has 4 C at 1.92 Å, where Si had 4 C at 1.89 Å. At a charge of −3, it has 4 C at 1.93 to 1.96 Å, where Si had 4 C at 1.89 Å.", "Formation energy, not settled: 3.73 eV with the Fermi level in mid-gap (3.73 eV at the valence-band top and 2.29 eV at the conduction-band bottom), under the conditions of growth that favour the defect most, with chemical potentials, counted from the elements at 0 K, of −0.36 eV for Co and −0.60 eV for Si, in equilibrium with elemental C and solid CoSi from the Materials Project.", "At a charge of −1 the defect can capture a hole from the valence-band top, which frees 1.77 eV. Its luminescence isn't settled, since its levels aren't, so these numbers are only for information. The atoms then move, by 0.9 amu^½ Å in mass-weighted distance, and give 0.26 eV to phonons, so the emission peaks at 1.51 eV. By the forces that set off that motion, the phonons' mean energy is 98 meV, and so the Huang–Rhys factor is 2.7. That makes the band 0.38 eV wide at half its height in the cold, and 0.39 eV at 300 K. The two states' parabolas cross 2.2 eV up, which is the classical barrier to capture without light. Any error in HSE06's gap passes into these energies.", "At a charge of −1 and −3 at least one starting structure didn't settle, or rearranged the whole cell, and is left out. It didn't settle on every site, so a lower one may have been missed. Where Co has a partly filled d or f shell, its levels are less sure, since r²SCAN misplaces such a shell. At a charge of −3 a state with two unpaired electrons lay lowest in PBEsol, but had some of its charge in a band. So the one that was kept, with no unpaired electrons, may be an excited state, and that charge more stable than it seems. Not every starting structure settled in the search for a distortion that traps a hole at a charge of −3, so a lower state at a charge of −2 may have been missed.", "These further numbers aren't settled. A state at a charge of +1 isn't counted, since the run of another spin didn't settle. If it is counted, then by r²SCAN's own states, at +1, 0, −1 and −3, (+1/0) lies 1.20 eV above the valence-band top. With a calculated band mass of 1.7 free-electron masses, a hydrogen-like model would bind the hole at a charge of −2 by roughly 2.1 eV, though it doesn't hold for so tight an orbit.", "The remaining notes are on the crystal's structure and ground state.", "One structure of this formula that might lie lower, SiC (a second form in space group R3m, with 98 atoms in its primitive cell), went uncalculated, so the energy above the hull may be too low."]}, "run_times": {"this_property": ["Our DFT code, r²SCAN single point (32 atoms, 64 k-points): 8 s on 4 vCPUs (AMD EPYC).", "Our DFT code, HSE06 single point (32 atoms, 64 k-points): 62 s on 16 vCPUs (AMD EPYC).", "Our DFT code, r²SCAN single point with band energies (32 atoms, 100 k-points, bands at 4 k-points): 11 s on 4 vCPUs (AMD EPYC).", "Our DFT code, r²SCAN DFPT Γ-point phonons, permittivity and Born charges with their ground state (32 atoms, 64 k-points, further k-points of its own for the field's response): 94 s on 16 vCPUs (AMD EPYC).", "pydefect, finite-size charge corrections, 24 runs: 4 to 8 s each on 4 vCPUs, summing to 2.1 min.", "Its runs, timed or not, include those on the perfect crystal, and any on an element, but not those behind its hull of competing phases."]}}